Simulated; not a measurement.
{"formula": "CaMgAl", "space_group": "Imma", "property": "Bader charges", "method": {"name": "r²SCAN, with Bader's analysis of the density", "program": "our DFT code", "known_error": "In our tests on over 100 crystals, our DFT code's and VASP's mean charges of an element differed by 0.01 e in the median, and by about 0.3 e at most, in perchlorates, where our DFT code's match a calculation with all the electrons."}, "notes": ["A Bader charge is not an oxidation state: in a salt it's usually smaller, and in an alloy it also counts how the atoms share the space.", "Our own script averages the atoms' charges, and gives any maximum of the density on a bond between two like atoms of a non-metal or metalloid to those atoms.", "Electrons between the atoms, as in an electride, count as an atom's unless the density has a maximum there."], "values": {"mean_charges_e": {"Ca": 1.27, "Mg": 0.95, "Al": -2.21}, "mean_basin_volumes_Å3": {"Ca": 16.3, "Mg": 12.9, "Al": 43.7}}, "structure": {"cell": {"a": 5.91, "b": 5.945, "c": 8.301}, "sites": [["Ca", "4e", 0, 0.25, 0.6301], ["Mg", "4c", 0.25, 0.25, 0.25], ["Al", "4a", 0, 0, 0]], "relaxed_in": "r²SCAN", "starting_structure": "a calculated one from the Alexandria database"}, "ground_state": {"method": "r²SCAN", "program": "our DFT code", "energy_above_hull_meV_per_atom": 35, "magnetic_order": "none"}, "run_times": {"this_property": ["Our DFT code, r²SCAN single point with Bader charges (6 atoms, 576 k-points): 16 s on 4 vCPUs (AMD EPYC)."]}}